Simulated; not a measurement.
{"material": "amorphous SiO₂/largely crystalline HfO₂ with an oxide layer of 75% Ti and 25% In", "family": "dipole layers between amorphous silica and largely crystalline hafnia", "design": {"dopant": "In", "codopant": "Ti", "share": 75}, "added_cations_1e14_per_cm2": {"In": 1.81, "Ti": 5.44}, "method": "Learned potentials made this structure. NEP89 quenched the two films, and PET-MAD relaxed them, and then, with every mass set to 25 u, melted the middle of the stack at 5000 K, held it at 3200 K for 4.5 ps, cooled it to 1400 K in 9 ps and then to 100 K, and relaxed it. r²SCAN at 500 eV (PAW, Γ point, dipole correction) then relaxed it for up to 12 steps, towards 0.12 eV/Å. Atoms tagged 0 stayed where the potentials put them, and those tagged 2 moved as one body. The undoped stacks' and crystalline oxides' values were calculated beforehand in the DFT code, with the same PAW files. A threshold shift is the vacuum step of a blank, which is the same stack with a layer of HfO₂, less this stack's.", "check_against_measurements": "This method missed its check: for six elements, differences between mean shifts were 0.32 V off, where 0.25 was allowed and predicting no change gives 0.44. That supports a large change's direction, and not its size. The other quantities are unchecked. No measured shift was compared for In. Measured with Ti alone, in other stacks: about +0.25 V for 1 nm of its oxide (Maeng et al., Applied Physics Letters 96, 082905, 2010).", "limits": "There is no silicon channel, gate metal or fixed charge, and the layer was put at the interface by hand. The potentials have no explicit long-range electrostatics. PET-MAD's energies favour large dipoles more than r²SCAN's do, so it probably exaggerates differences between layers. The slab's free faces can set its gap. The melt's height is fixed by an assumed volume for each oxide, which the added thickness mostly repeats.", "note": "This is one small glass. Its step scatters from glass to glass by 0.6 to 1.2 V, depending on the layer, so only the mean of many is a prediction. A state's shares are as the DFT code divides it among the atoms, and another division would give other shares.", "zero_of_the_shifts": "The blank only adds HfO₂ to HfO₂, which should shift nothing, yet its vacuum step lies 0.26 ± 0.05 V from that of the stack with no layer, for an unknown cause. So the zero of these shifts is unsure by about that much, and those from the blank were mostly more negative than the measured ones. This layer's mean shift is negative from the blank and positive from the stack with no layer, so the calculation doesn't show which way it moves a threshold.", "threshold_shift_of_all_cells_V": {"mean": -0.133, "standard_error": 0.06, "cells": 127, "mean_from_the_stack_with_no_layer": 0.128}, "r2SCAN": {"vacuum_step_hafnia_less_silica_eV": -2.704, "slab_gap_eV": 2.804, "highest_filled_state_shares": {"Si": 0.03, "O": 0.95, "Hf": 0.0, "In": 0.01, "Ti": 0.0}, "lowest_empty_state_shares": {"Si": 0.0, "O": 0.22, "Hf": 0.06, "In": 0.0, "Ti": 0.72}, "threshold_shift_V": 1.742, "largest_force_left_eV_per_angstrom": 0.096, "dopants": {"In": {"effective_coordination_number": 4.84, "oxygen_bond_angstrom": 2.128, "share_of_its_oxygens_on_Si": 0.3, "share_of_its_oxygens_on_Hf": 0.6}, "Ti": {"effective_coordination_number": 4.26, "oxygen_bond_angstrom": 1.862, "share_of_its_oxygens_on_Si": 0.27, "share_of_its_oxygens_on_Hf": 0.65}}, "Si_O_Si_bridges": 40, "oxygens_on_one_Si": 16, "O_O_bonds": 0}, "structure_from_the_learned_potentials": {"cell_angstrom": [10.5, 10.5, 29.0], "elements": "Si O Si O O Si Si O Si O O O O Si O Si O O O O Si O Si O O Si Si Si O O O O Si O O Si O O O Si O O O Si O Si O O O O O O O Si Si O O O O O O O Si Si Si O Si O O Si O O Hf Hf Hf Hf Hf O O O Hf Hf O Hf Hf O O O O O O Hf O O O O O O Hf Hf O Hf O O O O O O Hf O O O Hf O Hf O Hf Hf O O O O O Hf O Hf O O O O O Hf Hf O Hf Hf O O O O O O O O O O O In O O Ti Ti O Ti O O Ti Ti O In O O O Ti O O O", "tags": "11110010100100000000010111100001010100101010001010110011000111111111001122212222211122112112121211111212111212122212112122121212122112212111212211111111111111111111111", "positions_angstrom": [[7.833, 5.113, 8.839], [5.408, 4.12, 11.429], [2.757, 2.697, 15.819], [6.83, 6.164, 14.716], [0.617, 8.298, 5.736], [5.634, 7.336, 8.416], [6.939, 3.536, 11.423], [6.863, 6.361, 8.866], [9.389, 0.1, 11.064], [8.092, 10.269, 7.812], [0.619, 5.64, 5.871], [4.854, 7.824, 9.733], [3.835, 1.949, 5.245], [0.667, 4.243, 6.702], [4.625, 6.351, 7.59], [8.202, 0.136, 6.218], [4.425, 3.103, 7.487], [7.179, 9.641, 5.406], [0.771, 4.534, 8.3], [8.822, 2.155, 8.446], [4.677, 1.736, 8.325], [7.653, 4.135, 10.099], [8.435, 2.931, 7.079], [2.469, 8.975, 9.65], [8.058, 4.056, 12.509], [2.762, 7.355, 13.265], [4.014, 3.41, 10.964], [1.352, 7.004, 6.332], [7.817, 1.752, 6.095], [5.42, 7.312, 5.244], [9.778, 3.491, 6.379], [1.71, 0.943, 10.027], [3.579, 0.453, 5.888], [6.728, 1.97, 11.694], [2.006, 3.444, 6.269], [3.82, 8.779, 10.554], [9.753, 10.49, 5.737], [1.272, 7.04, 7.965], [3.353, 8.074, 11.952], [5.799, 8.831, 5.81], [4.56, 10.154, 10.821], [2.869, 7.014, 5.783], [5.128, 10.374, 13.997], [7.788, 0.97, 8.86], [6.238, 1.427, 8.649], [0.658, 9.84, 6.233], [9.268, 5.905, 8.748], [2.009, 0.063, 5.679], [10.42, 9.596, 10.311], [0.725, 9.852, 7.842], [8.016, 0.228, 10.26], [0.775, 2.5, 18.111], [3.978, 0.544, 7.466], [3.627, 3.347, 6.091], [1.658, 5.122, 11.484], [3.382, 2.344, 12.066], [5.976, 8.555, 7.403], [4.214, 4.76, 5.492], [7.401, 4.099, 7.602], [0.806, 6.043, 10.444], [9.105, 10.174, 12.612], [4.17, 2.34, 9.749], [8.378, 3.302, 13.88], [0.39, 5.975, 8.896], [9.986, 0.54, 13.666], [3.041, 4.682, 10.73], [1.236, 9.99, 9.407], [1.006, 3.68, 11.861], [4.566, 9.791, 5.328], [4.319, 6.324, 5.988], [10.038, 1.58, 11.242], [1.846, 6.088, 12.784], [6.848, 4.394, 22.224], [9.436, 2.641, 23.323], [4.186, 9.643, 23.315], [3.112, 4.867, 17.62], [9.438, 9.641, 23.32], [8.289, 0.894, 23.748], [5.439, 6.142, 21.74], [2.718, 6.143, 21.935], [1.602, 4.394, 22.227], [5.095, 2.69, 19.723], [4.119, 4.443, 19.353], [1.513, 9.97, 15.442], [9.435, 6.14, 23.322], [5.48, 4.397, 23.699], [9.47, 7.582, 19.334], [8.796, 2.243, 19.304], [0.229, 7.896, 23.689], [9.67, 4.769, 17.399], [3.41, 2.623, 17.4], [1.602, 7.894, 22.219], [1.708, 6.261, 18.117], [8.288, 4.394, 23.751], [1.125, 9.864, 17.468], [0.229, 4.389, 23.696], [6.556, 4.331, 20.147], [8.712, 2.129, 16.821], [10.305, 3.133, 16.336], [5.774, 2.998, 15.988], [3.927, 1.082, 19.561], [6.851, 7.889, 22.22], [1.35, 4.297, 20.094], [2.715, 2.646, 21.939], [6.305, 2.763, 18.127], [1.475, 1.673, 15.744], [1.425, 7.875, 20.064], [0.191, 2.636, 21.741], [2.343, 0.89, 18.201], [7.97, 6.14, 21.929], [6.586, 8.01, 20.068], [5.436, 2.652, 21.739], [6.852, 0.894, 22.221], [2.715, 9.644, 21.927], [7.838, 8.077, 18.272], [5.478, 0.895, 23.688], [7.556, 0.935, 18.066], [5.134, 9.692, 19.669], [8.289, 7.887, 23.748], [6.34, 9.594, 18.056], [7.964, 2.646, 21.934], [3.039, 7.898, 23.746], [3.397, 9.475, 18.524], [4.186, 2.645, 23.325], [8.834, 9.95, 18.466], [1.6, 0.894, 22.221], [7.101, 6.123, 18.482], [3.038, 0.892, 23.746], [4.625, 4.855, 16.253], [0.188, 9.645, 21.735], [5.479, 7.894, 23.692], [5.463, 6.165, 19.634], [7.941, 4.13, 18.515], [3.038, 4.397, 23.756], [4.187, 6.144, 23.325], [0.227, 6.01, 19.555], [5.438, 9.64, 21.732], [4.112, 7.764, 20.172], [6.479, 0.888, 20.008], [6.173, 0.989, 16.387], [0.194, 6.139, 21.742], [4.204, 6.64, 17.971], [0.229, 0.889, 23.695], [7.962, 9.641, 21.938], [9.425, 2.05, 14.009], [9.262, 4.362, 14.82], [1.178, 0.858, 19.975], [0.058, 9.523, 19.503], [3.374, 0.06, 16.217], [3.993, 6.654, 14.092], [5.182, 6.544, 15.387], [2.905, 7.767, 18.838], [2.055, 8.405, 14.318], [1.313, 1.861, 11.608], [7.2, 4.465, 16.597], [9.386, 4.534, 19.928], [10.484, 2.851, 19.779], [8.235, 5.72, 15.791], [10.093, 10.23, 15.049], [5.056, 0.942, 12.26], [1.068, 0.717, 13.175], [6.937, 2.891, 14.464], [1.9, 4.098, 16.022], [5.093, 10.089, 15.701], [4.054, 2.588, 14.91], [8.527, 7.335, 16.543], [5.334, 8.251, 15.925]]}, "structure_after_r2SCAN": {"cell_angstrom": [10.5, 10.5, 29.0], "elements": "Si O Si O O Si Si O Si O O O O Si O Si O O O O Si O Si O O Si Si Si O O O O Si O O Si O O O Si O O O Si O Si O O O O O O O Si Si O O O O O O O Si Si Si O Si O O Si O O Hf Hf Hf Hf Hf O O O Hf Hf O Hf Hf O O O O O O Hf O O O O O O Hf Hf O Hf O O O O O O Hf O O O Hf O Hf O Hf Hf O O O O O Hf O Hf O O O O O Hf Hf O Hf Hf O O O O O O O O O O O In O O Ti Ti O Ti O O Ti Ti O In O O O Ti O O O", "tags": "11110010100100000000010111100001010100101010001010110011000111111111001122212222211122112112121211111212111212122212112122121212122112212111212211111111111111111111111", "positions_angstrom": [[7.841, 5.118, 8.834], [5.48, 4.124, 11.5], [2.978, 2.54, 15.799], [6.988, 6.065, 14.565], [0.617, 8.298, 5.736], [5.634, 7.336, 8.416], [7.014, 3.53, 11.449], [6.863, 6.361, 8.866], [9.426, 0.141, 11.054], [8.092, 10.269, 7.812], [0.619, 5.64, 5.871], [4.878, 7.85, 9.738], [3.835, 1.949, 5.245], [0.667, 4.243, 6.702], [4.625, 6.351, 7.59], [8.202, 0.136, 6.218], [4.425, 3.103, 7.487], [7.179, 9.641, 5.406], [0.771, 4.534, 8.3], [8.822, 2.155, 8.446], [4.677, 1.736, 8.325], [7.679, 4.156, 10.118], [8.435, 2.931, 7.079], [2.488, 8.998, 9.641], [8.199, 3.983, 12.52], [2.859, 7.296, 13.223], [4.083, 3.444, 10.983], [1.352, 7.004, 6.332], [7.817, 1.752, 6.095], [5.42, 7.312, 5.244], [9.778, 3.491, 6.379], [1.739, 0.991, 9.931], [3.579, 0.453, 5.888], [6.782, 1.967, 11.732], [2.006, 3.444, 6.269], [3.836, 8.802, 10.537], [9.753, 10.49, 5.737], [1.272, 7.04, 7.965], [3.37, 8.087, 11.934], [5.799, 8.831, 5.81], [4.549, 10.185, 10.842], [2.869, 7.014, 5.783], [5.22, 10.307, 13.977], [7.788, 0.97, 8.86], [6.238, 1.427, 8.649], [0.658, 9.84, 6.233], [9.272, 5.915, 8.75], [2.009, 0.063, 5.679], [10.459, 9.638, 10.311], [0.725, 9.852, 7.842], [8.039, 0.248, 10.271], [0.996, 2.268, 18.108], [3.978, 0.544, 7.466], [3.627, 3.347, 6.091], [1.698, 5.135, 11.456], [3.433, 2.389, 12.086], [5.976, 8.555, 7.403], [4.214, 4.76, 5.492], [7.401, 4.099, 7.602], [0.841, 6.055, 10.431], [9.204, 10.2, 12.613], [4.223, 2.379, 9.766], [8.598, 3.223, 13.864], [0.394, 5.979, 8.889], [10.197, 0.487, 13.624], [3.113, 4.721, 10.751], [1.259, 10.01, 9.379], [1.038, 3.702, 11.828], [4.566, 9.791, 5.328], [4.319, 6.324, 5.988], [10.069, 1.626, 11.218], [1.872, 6.08, 12.782], [7.078, 4.17, 22.251], [9.666, 2.417, 23.349], [4.416, 9.419, 23.342], [3.389, 4.704, 17.61], [9.668, 9.416, 23.347], [8.519, 0.67, 23.775], [5.669, 5.918, 21.766], [2.948, 5.919, 21.962], [1.832, 4.17, 22.253], [5.371, 2.508, 19.742], [4.378, 4.23, 19.348], [1.702, 9.83, 15.514], [9.665, 5.915, 23.349], [5.71, 4.172, 23.726], [9.741, 7.393, 19.326], [9.028, 2.007, 19.348], [0.459, 7.672, 23.715], [10.007, 4.623, 17.496], [3.624, 2.474, 17.384], [1.832, 7.67, 22.246], [1.988, 6.059, 18.15], [8.518, 4.17, 23.777], [1.325, 9.718, 17.505], [0.459, 4.165, 23.723], [6.808, 4.087, 20.174], [8.878, 2.169, 16.919], [10.544, 3.039, 16.332], [6.016, 2.857, 15.992], [4.184, 0.896, 19.555], [7.081, 7.665, 22.247], [1.582, 4.077, 20.115], [2.945, 2.422, 21.966], [6.533, 2.6, 18.111], [1.692, 1.531, 15.69], [1.66, 7.649, 20.1], [0.421, 2.412, 21.767], [2.609, 0.723, 18.223], [8.2, 5.916, 21.955], [6.826, 7.813, 20.1], [5.666, 2.428, 21.766], [7.082, 0.67, 22.248], [2.945, 9.42, 21.954], [8.066, 7.882, 18.334], [5.708, 0.671, 23.714], [7.78, 0.754, 18.09], [5.364, 9.486, 19.686], [8.519, 7.662, 23.775], [6.562, 9.39, 18.078], [8.194, 2.421, 21.961], [3.269, 7.673, 23.772], [3.617, 9.26, 18.568], [4.416, 2.421, 23.352], [9.061, 9.772, 18.492], [1.83, 0.669, 22.248], [7.399, 5.911, 18.595], [3.268, 0.668, 23.773], [4.832, 4.772, 16.182], [0.418, 9.421, 21.762], [5.709, 7.67, 23.718], [5.722, 5.938, 19.668], [8.231, 3.921, 18.477], [3.268, 4.173, 23.783], [4.417, 5.92, 23.351], [0.446, 5.758, 19.518], [5.668, 9.415, 21.759], [4.368, 7.567, 20.242], [6.721, 0.69, 20.009], [6.416, 0.817, 16.375], [0.424, 5.915, 21.768], [4.484, 6.445, 18.055], [0.459, 0.665, 23.721], [8.192, 9.417, 21.965], [9.669, 1.998, 14.066], [9.453, 4.282, 14.843], [1.421, 0.656, 20.006], [0.311, 9.319, 19.512], [3.574, -0.056, 16.289], [4.138, 6.536, 13.924], [5.324, 6.422, 15.218], [3.158, 7.55, 18.916], [2.234, 8.286, 14.377], [1.365, 1.891, 11.513], [7.396, 4.426, 16.599], [9.62, 4.291, 19.956], [10.728, 2.61, 19.794], [8.337, 5.657, 15.672], [10.335, 10.142, 14.988], [5.076, 0.978, 12.258], [1.214, 0.7, 13.024], [7.184, 2.772, 14.494], [2.13, 3.946, 16.033], [5.269, 9.969, 15.66], [4.3, 2.439, 14.918], [8.623, 7.196, 16.553], [5.427, 8.099, 15.848]]}, "run_times": ["melt and quench of 2 cells with the learned potential PET-MAD, 64 runs (167 atoms): 2,274 to 6,223 s each on 4 vCPUs (AMD EPYC, Intel Xeon).", "r²SCAN relaxation, 128 runs (167 atoms): 106 to 886 s each on 16 vCPUs (AMD EPYC, Intel Xeon).", "HSE06 single point, 4 runs (167 atoms): 436 to 831 s each on 16 vCPUs (AMD EPYC, Intel Xeon)."]}